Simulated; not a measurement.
{"formula": "Nb2O3", "space_group": "R-3", "property": "band gap under pressure", "method": {"name": "r²SCAN, from cells of slightly less and more volume with the shape and atoms relaxed, at 0 K", "program": "dft", "known_error": "In our tests of r²SCAN on nine mostly stiff crystals without moments, the gap's dE/d ln V was on average 1.0 eV from the measured one and its dE/dP 7 meV per GPa, though a soft crystal's error per GPa can be many times that."}, "caution": "Some of these results are doubtful; see the notes after them.", "structure": {"cell": {"a": 8.071, "c": 14.522}, "sites": [["Nb", "6c", 0, 0, 0.2218], ["Nb", "18f", 0.0204, 0.2087, 0.4226], ["O", "18f", 0.0228, 0.202, 0.6757], ["O", "18f", 0.0813, 0.2402, 0.1636]], "relaxed_in": "r²SCAN", "starting_structure": "a guess, made by putting other elements into another crystal's structure, and relaxing or resizing it with learned potentials"}, "values": {"gap_slope_with_pressure_meV_per_GPa": 8.9, "gap_slope_with_log_volume_eV": -1.38, "least_direct_gap_slope_with_log_volume_eV": 0.13, "hydrostatic_bulk_modulus_GPa": 155}, "ground_state": {"method": "r²SCAN", "program": "dft", "energy_above_hull_meV_per_atom": 0, "band_gap_eV": 0.25, "magnetic_order": "none"}, "notes_on_the_results": {"notes": ["With 1% less and more volume (steps of 0.01 in ln V), and the shape and atoms relaxed, the pressure changes by +1.58 and −1.52 GPa, which is a bulk modulus of 155 GPa. Each 1% of volume changes a by 0.32% and c by 0.37%.", "The r²SCAN gap changes by +13 meV when squeezed and by −14 meV when stretched, so dE/d ln V is −1.38 eV and dE/dP is 8.9 meV per GPa.", "The least direct gap changes by −1 meV when squeezed and by +2 meV when stretched, so its dE/d ln V is 0.13 eV and its dE/dP is −0.9 meV per GPa.", "A slope of under 1 eV in the volume is within the method's error, so even its sign is unsure.", "The remaining notes are on the crystal's structure and ground state.", "In r²SCAN, a gap as narrow as this crystal's is often half the real one, or less."]}, "run_times": {"this_property": ["r²SCAN relaxation in a fixed cell, 5 runs (20 atoms, 162 k-points): from 10 s (1 step) to 86 s (7 steps) on 16 vCPUs, summing to 3.4 min.", "r²SCAN single point with band energies, 3 runs (20 atoms, 80 k-points, bands at 102 k-points): 10 to 13 s each on 16 vCPUs, summing to 35 s.", "Together these used 64 vCPU-minutes."]}}